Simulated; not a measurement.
{"property": "formation energy and charge levels of a defect in a 2D semiconductor or insulator", "host": "monolayer WS₂ (2H)", "formula": "WS2", "defect": "Te on a site of S beside a vacancy on a site of S in the same plane of atoms", "symbol": "Te_S–v_S", "series": ["Atoms on a site of S, beside a vacancy on a site of S in the same plane of atoms, in monolayer WS₂, with what is put in changing", "Monolayers with Te on the site of an anion beside a vacancy on the site of an anion in the same plane of atoms, with the host changing"], "method": "Plane-wave PAW DFT in our DFT code, on a free-standing monolayer that repeats only in its plane, with no symmetry and no vibrations. r²SCAN+rVV10 made 63 rough relaxations in a cell of 48 sites at one k-point, from different sites, remade bonds, random moves and net spins, and from the lowest neutral shapes among 120 relaxations in the learned potential PET-MAD and in another. r²SCAN+rVV10 relaxed the lowest few at each charge in the main cell of 108 sites at Γ, and HSE06, which has no dispersion here, relaxed the lowest few of those, and each charge's shape at the next. r²SCAN+rVV10 also tried HSE06's lowest. rev-vdW-DF2 relaxed only r²SCAN+rVV10's lowest, or failing that HSE06's. Each of these three functionals has its own lattice, which is held. Forces were brought under 0.025 eV/Å. The charges from −2 to +2 were tried. The screened hybrid is a single point on HSE06's structure. It is r²SCAN with a share of exact exchange that follows the sheet's calculated screening, from 7% at short range to 100% at long range. Spin–orbit coupling is only in the values that name it, which are single points with any moment along the normal. Each listed charge's lowest state in the main cell was tested by our DFT code's search for lower electronic states. A charged cell is corrected to a lone defect by our own form of the dielectric-slab correction (after Komsa and others, Phys. Rev. X 4, 031044), with r²SCAN+rVV10's static polarisabilities and the far atoms' potentials. The large cell has 243 sites.", "lab_check_and_known_error": "This kind missed its lab check for levels, sites and ionisation energies, and passed it for the type of doping. The levels were measured by tunnelling in Mo and W dichalcogenides on substrates, while these sheets are free, and are themselves uncertain by 0.1 to 0.35 eV. With spin–orbit shifts added, HSE06's one-electron levels missed 21 measured depths by 0.30 eV on average (14% of the gap, against a mark of 10%), mostly by being shallower, and ordered 87% of clearly different pairs rightly. Its charge transition levels missed 12 by 0.29 eV (15%), the screened hybrid's by 0.27 (14%), and both ordered only 55% rightly. HSE06 had the measured type of doping in 24 of 26 cases, and the site, shape or spin in 10 of 14, some of them measured on thicker crystals, and two hosts' ionisation energies missed by 3% on average. Before doubtful measurements were set aside those were 25 of 29, 10 of 15 and, for three hosts, 6%. No formation energy was checked against a measurement. In r²SCAN+rVV10, and mostly in Mo and W dichalcogenides, a cell about twice as large moved formation energies and levels by 0.02 eV on average (under 1% of the mean energy or gap), though a shallow carrier's can move by 0.2. In that functional VASP repeated 49 formation energies to 0.02 eV on average (0.7% of their mean size), and 99 levels to under 0.01 eV (0.3% of the gap). In 59 cases from across this kind, a search with three times the starts found an HSE06 state that was over 0.1 eV lower (4% of a typical gap) at 10 of 195 charges, by up to 0.85 eV, though at none in a Mo or W dichalcogenide.", "definitions": "A defect counts as named while its guests stay near their sites and no other atom leaves its own by most of a bond. Other defects of the same atoms, such as swaps, weren't searched in full. Charge transition levels are thermodynamic, between the lowest shapes and spins found at each charge, and include the weakly screened energy of charging a sheet in vacuum. Of the band gaps, only the screened hybrid's and G₀W₀'s have that energy too, so a level just beyond another method's edge (a negative depth) can be inside a free sheet's gap. The screened hybrid's depths can be a few tenths of an eV too large, as its gap is mostly wider than G₀W₀'s and lacks spin–orbit coupling. A substrate or a dielectric would narrow the gap, and make donors and acceptors shallower. A carrier spreads over the cell if its mean weight on the outer half of the atoms is over 60% of that on all. A charge that is only such a carrier isn't counted, and a method that doesn't hold a charge has no value for its levels. A defect that is positive at mid-gap acts as a donor, and one that is negative as an acceptor, while a neutral one may still be a deep trap. There two charges are given where a level lies within 0.1 eV, and a neutral defect's spread carrier counts as given up. The screening length is 2π times the in-plane polarisability. One-electron levels are Kohn–Sham eigenvalues above that method's valence band, aligned by the far atoms with no charge correction. They're among the ten bands on either side of the last filled one, less those that spread over the cell. Without spin or spin–orbit coupling each holds two electrons. HSE06's solid reservoirs have r²SCAN+rVV10's cells, which are scaled to its own minimum unless they hold layers, chains or molecules. In a limit that is rich in one of the host's elements, the monolayer sets the other's, and no further compound is considered. A method in which the monolayer is unstable against its elements has no such limits. Heights count from the bent sheet, and nearest atoms are in Å from the defect's middle, with z along the normal. Moments are Hirshfeld's. A small v is a vacancy.", "notes": ["At the charge +2, r²SCAN+rVV10 didn't hold a further hole at the defect.", "At the charge +1, r²SCAN+rVV10 didn't hold a further hole at the defect.", "In r²SCAN+rVV10 the level to the charge -2 lies well inside the conduction band, and isn't listed."], "host_values": {"lattice_constants_Å": {"HSE06": [3.159], "r²SCAN+rVV10": [3.17], "rev-vdW-DF2": [3.173]}, "bonds_in_HSE06_Å": {"W–S": [2.4]}, "band_gap_eV": {"HSE06": 2.36, "screened hybrid": 2.93, "r²SCAN+rVV10": 1.97, "rev-vdW-DF2": 1.86, "r²SCAN+rVV10 with spin–orbit coupling": 1.71, "G₀W₀ from r²SCAN, on HSE06's structure": 2.7}, "valence_band_from_the_vacuum_eV": {"HSE06": -6.11, "screened hybrid": -6.43, "r²SCAN+rVV10": -5.95, "rev-vdW-DF2": -5.93, "r²SCAN+rVV10 with spin–orbit coupling": -5.72}, "static_screening_length_in_r²SCAN+rVV10_Å": 37.7, "formation_energy_eV_per_formula_unit": {"HSE06": -2.74, "r²SCAN+rVV10": -2.55, "rev-vdW-DF2": -2.49}}, "formation_energy_when_neutral_eV": {"from solid Te (P3_121) and α-S": {"HSE06": 4.27, "r²SCAN+rVV10": 4.41, "rev-vdW-DF2": 4.23, "r²SCAN+rVV10 in the large cell": 4.41}, "on the two limits": "They are lower bounds, since a guest's own compounds with the host's elements may form first, which can raise them by several eV.", "W-rich, with Te from solid Te (P3_121)": {"HSE06": 1.53, "r²SCAN+rVV10": 1.86, "rev-vdW-DF2": 1.74}, "S-rich, with Te from solid Te (P3_121)": {"HSE06": 4.27, "r²SCAN+rVV10": 4.41, "rev-vdW-DF2": 4.23}}, "energy_to_part_it_into_its_two_neutral_defects_eV": {"HSE06": 0.06, "r²SCAN+rVV10": 0.06, "rev-vdW-DF2": 0.05}, "charge_with_the_Fermi_level_at_mid_gap": {"HSE06": "0", "screened hybrid": "0", "r²SCAN+rVV10": "0", "rev-vdW-DF2": "0"}, "charges_stable_within_the_gap": {"HSE06": [0, -1], "screened hybrid": [0, -1]}, "charge_transition_levels": [{"transition": "(0/-1)", "from_the_vacuum_eV": {"HSE06": -4.14, "screened hybrid": -4.17, "r²SCAN+rVV10": -4.18, "rev-vdW-DF2": -4.2, "r²SCAN+rVV10 with spin–orbit coupling": -4.18, "r²SCAN+rVV10 in the large cell": -4.18}, "above_the_valence_band_eV": {"HSE06": 1.98, "screened hybrid": 2.26, "r²SCAN+rVV10": 1.77, "rev-vdW-DF2": 1.73, "r²SCAN+rVV10 with spin–orbit coupling": 1.55, "r²SCAN+rVV10 in the large cell": 1.77}, "below_the_conduction_band_eV": {"HSE06": 0.39, "screened hybrid": 0.67, "r²SCAN+rVV10": 0.2, "rev-vdW-DF2": 0.14, "r²SCAN+rVV10 with spin–orbit coupling": 0.17, "r²SCAN+rVV10 in the large cell": 0.2}}], "agreement_of_the_methods": "HSE06, r²SCAN+rVV10 and rev-vdW-DF2 agree on the sign of the formation energy from the elements, and span 0.18 eV, or 4% of the largest. HSE06, screened hybrid, r²SCAN+rVV10 and rev-vdW-DF2 agree on its charge at mid-gap. From the vacuum, the 4 functionals' (0/-1) levels span 0.06 eV, or 3% of HSE06's gap.", "states": [{"charge": 0, "method": "HSE06", "net_spin_μB": 0, "structure": "One Te lies 0.42 Å outwards and 0.15 Å sideways from a site of S, with 3 W at 2.70 (×2) and 2.74 Å. A site of S is empty, and around it W–W is 2.98, 3.02 and 3.04 Å, against 3.16 Å in the perfect sheet. The two sites are 3.16 Å apart, in one plane of atoms.", "Bader_charges_e": ["Te -0.21"], "one_electron_levels_in_the_gap_eV": {"HSE06": ["1.92: empty, 67% on W, 31% on S", "1.98: empty, 68% on W, 29% on S"], "r²SCAN+rVV10 with spin–orbit coupling": ["1.20 (×2): empty", "1.41 (×2): empty"]}, "nearest_atoms": ["Te 0.75 -1.30 1.99", "W -0.80 -0.41 -0.03", "W 0.81 -3.26 0.07", "W 0.76 2.18 -0.08", "W 2.40 -0.48 0.02", "W -2.27 2.18 -0.09", "S 0.79 -1.43 -1.48", "S -2.29 3.96 1.51", "S 0.78 3.97 1.51", "S -3.84 1.30 1.50", "S -2.36 -1.36 1.53", "S 2.36 1.36 1.53", "S 2.41 -4.18 1.60", "S 4.00 -1.41 1.57", "S -0.79 -4.18 1.60", "S -0.75 1.30 -1.68"]}, {"charge": -1, "method": "HSE06", "net_spin_μB": 1, "structure": "One Te lies 0.41 Å outwards and 0.18 Å sideways from a site of S, with 3 W at 2.71 (×2) and 2.75 Å. A site of S is empty, and around it W–W is 2.89, 3.07 and 3.14 Å, against 3.16 Å in the perfect sheet. The two sites are 3.16 Å apart, in one plane of atoms.", "largest_moments_μB": ["W 0.50", "W 0.22"], "Bader_charges_e": ["Te -0.26"], "one_electron_levels_in_the_gap_eV": {"HSE06": ["1.27: up, filled, 68% on W, 30% on S", "2.33: up, empty, 74% on W, 24% on S", "0.11: down, filled, 69% on W, 30% on S", "2.31: down, empty, 64% on W, 33% on S"], "r²SCAN+rVV10 with spin–orbit coupling": ["1.07: filled", "1.58: empty", "1.70: empty"]}, "charge_correction_eV": 0.77, "nearest_atoms": ["Te 0.75 -1.29 1.98", "W -0.85 -0.39 -0.02", "W 0.81 -3.27 0.08", "W -2.30 2.11 -0.10", "W 2.43 -0.49 0.02", "W 0.84 2.18 -0.13", "S 0.79 -1.42 -1.45", "S -2.28 3.91 1.50", "S 0.81 3.95 1.49", "S -3.85 1.27 1.51", "S -2.38 -1.36 1.54", "S 2.38 1.36 1.52", "S 2.42 -4.18 1.61", "S 4.01 -1.42 1.57", "S -0.79 -4.18 1.60", "S -0.73 1.30 -1.68"]}], "run_times": ["r²SCAN+rVV10 single point in our DFT code (48 atoms): 13 s on 4 vCPUs (AMD EPYC).", "r²SCAN+rVV10 rough relaxations of the search, up to eight in turn, in our DFT code, 15 runs (47 atoms): 31 to 845 s each on 4 vCPUs (AMD EPYC 9755).", "relaxations with a learned potential, and not DFT (47 atoms): 2 s on one shared H100.", "relaxations with the learned potential PET-MAD, and not DFT (47 atoms): 101 s on 16 vCPUs (AMD EPYC).", "r²SCAN+rVV10 single point in our DFT code, 4 runs (107 to 108 atoms): 21 to 98 s each on 16 vCPUs (AMD EPYC, AMD EPYC 9755, Intel Xeon 6975P-C).", "r²SCAN+rVV10 relaxation in our DFT code, 6 runs (107 atoms): 66 to 236 s each on 16 vCPUs (AMD EPYC 9755, Intel Xeon 6975P-C).", "HSE06 single point in our DFT code (108 atoms): 15 s on one H200.", "HSE06 relaxation in our DFT code, 2 runs (107 atoms): 19 to 34 s each on one H100.", "HSE06 search for a lower electronic state in our DFT code, 2 runs (107 atoms): 36 to 43 s each on one H100.", "r²SCAN+rVV10 search for a lower electronic state in our DFT code, 2 runs (107 atoms): 355 to 391 s each on 16 vCPUs (AMD EPYC 9755, Intel Xeon 6975P-C).", "screened hybrid single point in our DFT code (108 atoms): 20 s on one H200.", "screened hybrid single point with a search for a lower electronic state in our DFT code, 2 runs (107 atoms): 35 to 83 s each on one H100.", "rev-vdW-DF2 single point in our DFT code (108 atoms): 19 s on 16 vCPUs (AMD EPYC).", "rev-vdW-DF2 relaxation with a search for a lower electronic state in our DFT code, 2 runs (107 atoms): 74 to 233 s each on 16 vCPUs (AMD EPYC 9755).", "r²SCAN+rVV10 spin–orbit single point in our DFT code (108 atoms): 9 s on one H200.", "r²SCAN+rVV10 spin–orbit single point with a search for a lower electronic state in our DFT code, 2 runs (107 atoms): 22 to 31 s each on one H100.", "r²SCAN+rVV10 single point in our DFT code (243 atoms): 12 s on one H100.", "r²SCAN+rVV10 relaxation in our DFT code, 2 runs (242 atoms): 14 to 29 s each on one H100."]}